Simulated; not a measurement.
{"formula": "NdMnAsO", "space_group": "P4/nmm", "property": "band gap", "method": {"name": "HSE06, without phonons or spin–orbit coupling", "program": "our DFT code", "known_error": "In our tests on 44 magnetic insulators of 3d metals, HSE06 missed the measured gap, mostly an edge of absorption, by 0.7 eV on average, and was usually too wide."}, "notes": ["Real 4f levels can lie within the gap, and absorb light below it.", "The remaining notes are on the crystal's structure and ground state.", "Nd is calculated as trivalent, with its 4f electrons held in the core, so their moment and levels are left out. Its PAW file is pslibrary's, regenerated with an added f projector that was set by agreement with VASP.", "r²SCAN can choose the wrong magnetic order, or give one to a crystal that really has none."], "structure": {"origin_choice": 2, "cell": {"a": 4.066, "c": 8.962}, "sites": [["Nd", "2c", 0.25, 0.25, 0.3698], ["Mn", "2a", 0.75, 0.25, 0], ["As", "2c", 0.25, 0.25, 0.8308], ["O", "2b", 0.75, 0.25, 0.5]], "relaxed_in": "r²SCAN", "starting_structure": "a calculated one from the Materials Project"}, "values": {"band_gap_eV": 1.6, "gap_type": "indirect", "valence_top_at": "Γ", "conduction_bottom_at": "M", "least_direct_gap_eV": 1.75, "least_direct_gap_at": "Γ"}, "ground_state": {"method": "r²SCAN", "program": "our DFT code", "energy_above_hull_meV_per_atom": 0, "band_gap_eV": 0.9, "magnetic_order_without_4f_moments": "antiferromagnetic"}, "run_times": {"this_property": ["Our DFT code, HSE06 single point with band energies (8 atoms, 75 k-points, bands at 5 k-points, spin-polarised): 2.4 min on 16 vCPUs (AMD EPYC)."]}}